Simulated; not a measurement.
{"formula": "Mg5CdO6", "space_group": "C2/m", "property": "surface energy and band edges", "of": {"face": "(1 0 -1)", "termination": "O, with Mg5CdO4 at 0.12 Å beneath it as cut"}, "method": {"name": "r²SCAN on a slab, with HSE06 for the band edges that are marked so", "program": "dft", "known_error": "In our tests on ten faces, ionisation energies were on average 0.4 eV off in HSE06 and 0.8 in r²SCAN, and up to 1.1 and 1.7 too low (MgO), and seven faces' affinities 0.3 and 0.4 eV off on average, and up to 0.9 and 1.2; the surface energy is untested."}, "notes": ["The band edges are the crystal's own, and leave out the face's states in the gap.", "The cut breaks 18.0 Mg–O (2.03 to 2.19 Å) and 3.6 Cd–O (2.28 Å) bonds per nm², for the two new faces together.", "The slab is bare and stoichiometric. A learned potential (PET-OMat) chose its cut and starting positions, from which r²SCAN relaxed it, with its middle held. A reconstruction may have been missed.", "The remaining notes are on the crystal's structure and ground state.", "The gap in r²SCAN is typically 20 to 30% too narrow, by our tests."], "values": {"surface_energy_J_per_m2": 0.96, "ionisation_energy_eV": 4.93, "electron_affinity_eV": 1.27, "ionisation_energy_hse06_eV": 5.55, "electron_affinity_hse06_eV": 0.99, "gap_at_face_eV": 3.07, "empty_surface_states_below_conduction_bottom_eV": 0.59, "tensile_surface_stress_averaged_over_directions_N_per_m": 3.5, "outer_atoms_move_out_from_slab_middle_A": {"O": 0.0}}, "structure": {"cell": {"a": 5.284, "b": 9.145, "c": 5.275, "beta": 109.63}, "sites": [["Mg", "2a", 0, 0, 0], ["Mg", "4g", 0, 0.3331, 0], ["Mg", "4h", 0, 0.1675, 0.5], ["Cd", "2d", 0, 0.5, 0.5], ["O", "4i", 0.2371, 0, 0.7657], ["O", "8j", 0.2373, 0.1761, 0.2434]], "relaxed_in": "r²SCAN", "starting_structure": "a calculated one from the Alexandria database", "slab": {"atoms": 96, "thickness_A": 17.3, "surface_cell": {"a": 6.08, "b": 9.14, "gamma": 90.0}}}, "ground_state": {"method": "r²SCAN", "program": "dft", "energy_above_hull_meV_per_atom": 55, "magnetic_order": "none"}, "run_times": {"this_property": ["The learned potential PET-OMat, first guess at the structure, which DFT may not use (12 atoms): 8 s on 4 vCPUs (AMD EPYC).", "The learned potential PET-OMat, screening and relaxations of candidate slabs, 3 runs (at most 128 atoms): from 49 s (1 face) to 5.0 min (17 faces) on 16 vCPUs (AMD EPYC), summing to 7.6 min.", "r²SCAN relaxation in a fixed cell, 2 runs (60 atoms, 6 k-points, cell with vacuum, 4 steps): 49 to 71 s each on 4 vCPUs (Intel Xeon 6975P-C).", "r²SCAN relaxation in a fixed cell, 4 runs (cell with vacuum): from 15 s (48 atoms, 8 k-points, 5 steps) to 47 s (96 atoms, 6 k-points, 4 steps) on 16 vCPUs, summing to 1.9 min.", "r²SCAN single point, 6 runs: from 7 s (12 atoms, 144 k-points) to 48 s (60 atoms, 9 k-points, cell with vacuum) on 4 vCPUs, summing to 2.6 min.", "r²SCAN single point, 6 runs (cell with vacuum): from 10 s (60 atoms, 4 k-points) to 60 s (96 atoms, 9 k-points) on 16 vCPUs (Intel Xeon), summing to 3.2 min.", "r²SCAN single point with band energies, 3 runs (cell with vacuum): from 29 s (72 atoms, 12 k-points, bands at 29 k-points) to 83 s (96 atoms, 12 k-points, bands at 14 k-points) on 16 vCPUs, summing to 2.9 min.", "r²SCAN single point with band energies, 2 runs (12 atoms, bands at 1 k-point): 4 s (36 k-points) and 8 s (4×4×4 k-mesh) on 4 vCPUs.", "HSE06 single point with band energies (12 atoms, 36 k-points, bands at 1 k-point): 8 s on 16 vCPUs (Intel Xeon).", "HSE06 single point, 3 runs (cell with vacuum): from 73 s (60 atoms, 4 k-points) to 1.7 min (48 atoms, 6 k-points) on 16 vCPUs, summing to 4.3 min.", "Together these used 5.7 vCPU-hours.", "These runs were for 3 cuts of its faces together."]}}